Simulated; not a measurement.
{"formula": "NiRhF4", "space_group": "P-1", "property": "effective masses", "method": {"name": "r²SCAN+U without spin–orbit coupling or phonons, as the bare bands' conductivity masses, averaged over each edge's carriers at 300 K", "program": "The DFT code and BoltzTraP2 26.3.1"}, "notes": ["A carrier's mass is the harmonic mean over directions.", "The distance to the next band is the least at one k-point, among the states within 0.1 eV of the edge.", "The moments are held in their order, which a real crystal may have lost at 300 K. Another order, even of nearly the same energy, can halve or double a heavy mass.", "Values are capped at 50 mₑ. A heavier mass is only rough, and the interpolation's noise can make it far too light.", "These masses can depend strongly on the U, and with the same U two codes differed by a quarter in one of our tests. Real carriers in such a crystal may hop as small polarons, which are left out.", "The remaining notes are on the crystal's structure and ground state.", "In our tests on five chlorides and bromides, the gap in r²SCAN with a U was up to 1.5 eV too narrow. We have tested no fluoride, whose gap may be several eV too narrow.", "r²SCAN+U can choose the wrong magnetic order, or give one to a crystal that really has none."], "caution": "Some of these results are doubtful; see the notes after them.", "values": {"electron_mass_mₑ": 2.8, "electron_masses_by_direction_mₑ": {"at 29° from [11−1]": 1.3, "at 12° from [011]": 3.7, "at 11° from [1−11]": 15}, "electron_density_of_states_mass_mₑ": 4.0, "effective_density_of_conduction_states_at_300_K_per_cm3": 2e+20, "distance_to_the_next_conduction_band_of_its_spin_eV": 0.0, "hole_mass_mₑ": 34, "hole_masses_by_direction_mₑ": {"at 4° from a": 14, "at 3° from the normal to the ac plane": "over 50", "at 16° from the normal to the ab plane": "over 50"}, "hole_density_of_states_mass_mₑ": 21, "effective_density_of_valence_states_at_300_K_per_cm3": 2.4e+21, "distance_to_the_next_valence_band_of_its_spin_eV": 0.0}, "structure": {"cell": {"a": 4.379, "b": 5.163, "c": 6.696, "alpha": 75.42, "beta": 72.5, "gamma": 89.64}, "sites": [["Ni", "2i", 0.051, 0.3004, 0.3698], ["Rh", "2i", 0.3593, 0.1191, 0.865], ["F", "2i", 0.03, 0.8035, 0.8945], ["F", "2i", 0.1827, 0.376, 0.6098], ["F", "2i", 0.2941, 0.9647, 0.3862], ["F", "2i", 0.401, 0.5475, 0.1709]], "relaxed_in": "r²SCAN+U (U = 2.4 eV on Ni)", "starting_structure": "a calculated one from the Alexandria database"}, "ground_state": {"method": "r²SCAN+U", "program": "dft", "energy_above_hull_meV_per_atom": 149, "magnetic_order": "antiferromagnetic", "kind_of_order_is_decided_in_this_method": false}, "notes_on_the_results": {"notes": ["Holes: 14.5 mₑ at 4° from a, 70 at 3° from the normal to the ac plane and 230 at 16° from the normal to the ab plane, with a harmonic mean of 34.2. Their density-of-states mass, with all bands and valleys, is 20.7 mₑ. At the edge's own wavevector, the next band of its spin lies 0.10 eV lower. Among the states within 0.1 eV of the edge, that vertical distance falls to zero.", "The gap of these bands, 1.23 eV, is well under HSE06's, 3.06, but HSE06 can overstate the gaps of such compounds, so either may be the nearer.", "The magnetic cell is twice as large as the crystal's primitive cell. That folds the bands, so the next band can be the same one, brought from another wavevector.", "The remaining notes are on the crystal's structure and ground state.", "The crystal's relaxation began in space group C2/c with 12 atoms in the primitive cell, and didn't keep that symmetry.", "Against the structure on which the magnetic orders were first compared, the lowest one's relaxation strains the crystal by up to 8.1% and shifts atoms by up to 0.37 Å."], "on_the_method": {"known_error": "We have no test on magnets or on bands as narrow as its holes', whose masses depend strongly on the functional and the U, and whose real carriers often hop as small polarons."}}, "run_times": {"this_property": ["r²SCAN+U single point with band energies, 5 runs (24 atoms, 144 k-points, spin-polarised): from 57 s (bands at 92 k-points) to 94 s (bands at 266 k-points) on 16 vCPUs (AMD EPYC), summing to 6.5 min.", "BoltzTraP2, band interpolation and Boltzmann transport (24 atoms, 16 bands, 629 irreducible k-points): 16 s on 4 vCPUs (Intel Xeon).", "Together these used 1.8 vCPU-hours."]}}